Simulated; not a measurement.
{"formula": "Sc2MnFeGe2C", "space_group": "Cm", "property": "magnetic moments under pressure", "method": {"name": "r²SCAN, from cells of slightly less and more volume with the shape and atoms relaxed, at 0 K", "program": "dft", "known_error": "In our tests of r²SCAN on three strongly magnetic metals, the net moment's fall with pressure was within 12% of the measured one in two of them, but three times too small in YFe₂, and in 29 crystals whose d ln m/d ln V was 1 or more, another meta-GGA found no magnetic order in half, and typically differed by a factor of two in the rest."}, "notes": ["The remaining notes are on the crystal's structure and ground state.", "r²SCAN puts the magnetic metals Cr, Fe and Co too low in energy beside many of their compounds, so one that has been made can seem unstable, most of all where that element is among its competing phases.", "r²SCAN can give a metal moments that are too large, or that the real one lacks, and can choose the wrong order."], "values": {"log_moment_slope_with_log_volume": 1.84, "hydrostatic_bulk_modulus_GPa": 110}, "structure": {"cell": {"a": 10.537, "b": 3.595, "c": 6.738, "beta": 125.16}, "sites": [["Sc", "2a", 0, 0, 0], ["Sc", "2a", 0.1215, 0, 0.5491], ["Mn", "2a", 0.3608, 0, 0.1975], ["Fe", "2a", 0.7589, 0, 0.3527], ["Ge", "2a", 0.4142, 0, 0.6114], ["Ge", "2a", 0.7043, 0, 0.9345], ["C", "2a", 0.5604, 0, 0.2748]], "relaxed_in": "r²SCAN", "starting_structure": "a calculated one from the Open Quantum Materials Database"}, "ground_state": {"method": "r²SCAN", "program": "dft", "energy_above_hull_meV_per_atom": 25, "magnetic_order": "antiferromagnetic"}, "notes_on_the_results": {"notes": ["With 2% less and more volume (steps of 0.02 in ln V), and the shape and atoms relaxed, in the same magnetic order, the pressure changes by +2.31 and −2.10 GPa, which is a bulk modulus of 110 GPa. Each 1% of volume changes a by 0.41%, b by 0.26% and c by 0.40%, and the angles too.", "The integral of the spin density's size, which is 0.81 μB per atom, changes by −3.72% when squeezed and by +3.65% when stretched, so d ln m/d ln V is 1.84."]}, "run_times": {"this_property": ["r²SCAN relaxation in a fixed cell, 7 runs (14 atoms, 420 k-points, spin-polarised): from 85 s (2 steps) to 2.3 min (4 steps) on 16 vCPUs (AMD EPYC), summing to 13 min."]}}